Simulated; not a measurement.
{"formula": "Fe3(PO4)2·4H2O", "space_group": "P2_1/c", "property": "a calculation that gave no result", "of": {"calculation": "magnetocrystalline anisotropy", "settings": {"functional": "r2SCAN", "self-consistent": false}}, "method": {"name": "magnetocrystalline anisotropy, for the crystal as relaxed in r²SCAN+U (U = 2.5 eV on Fe)", "program": "dft"}, "notes": ["The remaining notes are on the crystal's structure and ground state.", "In our tests on oxides, the gap in r²SCAN with a U missed measured ones by 0.5 eV on average, and was about as often too wide as too narrow.", "r²SCAN+U can choose the wrong magnetic order, or give one to a crystal that really has none."], "structure": {"cell": {"a": 9.263, "b": 4.682, "c": 10.545, "beta": 100.67}, "sites": [["Fe", "2a", 0, 0, 0], ["Fe", "4e", 0.3302, 0.0743, 0.1719], ["H", "4e", 0.0581, 0.0677, 0.6458], ["H", "4e", 0.0906, 0.2119, 0.2626], ["H", "4e", 0.3872, 0.5627, 0.3291], ["H", "4e", 0.4444, 0.2105, 0.908], ["P", "4e", 0.2377, 0.5339, 0.9512], ["O", "4e", 0.0979, 0.1504, 0.4073], ["O", "4e", 0.1006, 0.2433, 0.17], ["O", "4e", 0.1993, 0.71, 0.5313], ["O", "4e", 0.2901, 0.6438, 0.8291], ["O", "4e", 0.3589, 0.1462, 0.533], ["O", "4e", 0.4525, 0.1071, 0.8279]], "relaxed_in": "r²SCAN+U (U = 2.5 eV on Fe)", "starting_structure": "a measured one from the Crystallography Open Database"}, "ground_state": {"method": "r²SCAN+U", "program": "dft", "energy_above_hull_meV_per_atom": 0, "magnetic_order": "antiferromagnetic"}, "notes_on_the_results": {"notes": ["The anisotropy is not settled, since the spins' response to spin–orbit coupling comes out unstable. An unstable response may be the method's fault, or the calculated collinear order may be no minimum."]}, "run_times": {"this_calculation": ["r²SCAN single point with force-theorem magnetic anisotropy, stopped by an error, 3 runs (50 atoms, 30 k-points, spin-polarised): 2.0 to 4.4 min each on 16 vCPUs (AMD EPYC), summing to 8.6 min."]}}